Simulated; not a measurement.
{"formula": "CaMn(SO4)2", "space_group": "P-3m1", "property": "magnetic ordering temperature, exchange couplings and magnons", "method": {"name": "r²SCAN+U (U = 1.7 eV on Mn) fit to collinear orders' energies, with a classical Monte Carlo", "program": "The DFT code and UppASD 6.0.2", "known_error": "On oxides and fluorides with a U it was mostly too low, and came within a quarter of the measured ordering temperature for 7 of 9 in our first test but only 1 of 11 in a second, where it gave 0.1 to 2 times the measured one, and it was far too high for a ferromagnetic iodide."}, "notes": ["These values belong to the calculated collinear order, which may well not be the real one, and another order would have others.", "The couplings are from the energies of collinear orders, with the relaxed crystal held. 6 runs were made, in cells of up to 24 atoms. The k-meshes have 32 to 36 points.", "They are fitted to E = −Σ J e·e over pairs of unit vectors, so a positive J favours parallel spins. There are 3 couplings, out to 8.5 Å, which take in those of longer bonds. They have as many terms as there are energies, so nothing tests the fit.", "The model leaves out anisotropy, which can hold a collinear order against a small gain.", "The Curie–Weiss temperature is much rougher than an ordering temperature, and can have the wrong sign where couplings compete.", "A coupling's neighbours are the number of such pairs that an atom of its first site has, on average.", "With the same couplings, quantum spins S would have mean-field and Curie–Weiss temperatures (S + 1)/S times as large as these classical ones.", "With a U the couplings and magnons may still be too strong. Classical spins order too low, which can hide that in the temperature.", "The remaining notes are on the crystal's structure and ground state.", "In our tests on oxides of divalent Mn or Ni, the gap in r²SCAN with a U was mostly too narrow, by up to 1.8 eV.", "r²SCAN+U can choose the wrong magnetic order, or give one to a crystal that really has none."], "caution": "Some of these results are doubtful; see the notes after them.", "structure": {"cell": {"a": 5.148, "c": 6.804}, "sites": [["Ca", "1a", 0, 0, 0], ["Mn", "1b", 0, 0, 0.5], ["S", "2d", "1/3", "2/3", 0.2119], ["O", "2d", "1/3", "2/3", -0.0033], ["O", "6i", 0.1764, 0.8236, 0.2835]], "relaxed_in": "r²SCAN+U (U = 1.7 eV on Mn)", "starting_structure": "a calculated one from the Alexandria database"}, "values": {"neel_temperature_K": null, "mean_field_temperature_K": null, "curie_weiss_temperature_K": -13, "model_keeps_the_order": false, "magnon_bandwidth_meV": null, "mean_spins_with_what_they_induce_μB": {"Mn": 5.0}, "chief_couplings": [{"pair": "Mn–Mn", "distance_Å": 5.15, "neighbours": 6, "spins": "67% opposed", "J_meV": -0.55}, {"pair": "Mn–Mn", "distance_Å": 6.8, "neighbours": 2, "spins": "parallel", "J_meV": 0.0}, {"pair": "Mn–Mn", "distance_Å": 8.53, "neighbours": 12, "spins": "67% opposed", "J_meV": 0.0}]}, "ground_state": {"method": "r²SCAN+U", "program": "dft", "energy_above_hull_meV_per_atom": 51, "magnetic_order": "antiferromagnetic"}, "notes_on_the_results": {"notes": ["All of one atom's couplings add up to: Mn +1.11 meV. In such a sum each counts as positive where it favours this order. In the model, parallel spins lie 2.2 meV per spin above this order, with the structure held.", "Cooled in UppASD, the model ends in a spiral or canted state, 0.28 meV per spin below this order. That gain is 33.4% of the cooled state's energy. In that state the Mn–Mn pairs at 5.15 Å that are parallel in this order have a mean cosine of −0.50, and the Mn–Mn pairs at 5.15 Å that are opposed in this order have a mean cosine of −0.50.", "In a classical Monte Carlo (UppASD) the cooled state orders at 2.3 K, against 6.5 K in mean field. Since that state isn't the collinear order that was calculated, neither of its temperatures is given as a value. In one direction its order has next to no stiffness, since its layers or chains are hardly coupled or since couplings cancel, and a lone layer or chain of such spins never quite orders. So the Monte Carlo's figure is only an estimate: the temperature at which the order spreads across the finite sample that was simulated, or across one of its layers. Whether and where the real crystal orders would depend on its anisotropy and on quantum fluctuations, which are left out."]}, "run_times": {"this_property": ["r²SCAN+U single point, 4 runs (24 atoms, spin-polarised): from 13 s (36 k-points) to 18 s (32 k-points) on 4 vCPUs (AMD EPYC), summing to 63 s.", "r²SCAN+U single point, 2 runs (24 atoms, 36 k-points, spin-polarised): 8 s each on 16 vCPUs (AMD EPYC).", "UppASD, classical Heisenberg Monte Carlo temperature scan with the model's ground state (2 spins and 20 couplings per cell, supercells of some thousands of spins): 45 s on 16 vCPUs (AMD EPYC).", "Together these used 20 vCPU-minutes."]}}